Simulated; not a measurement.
{"material": "Al₀.₃₁₂₅Ga₀.₆₈₇₅N/In₀.₀₆₂₅Al₀.₄₃₇₅Ga₀.₅N on GaN(10−10)", "family": "junctions of wurtzite nitrides and oxides", "design": {"substrate": "GaN", "face": "10-10", "first": "Al0.3125Ga0.6875N", "second": "In0.0625Al0.4375Ga0.5N"}, "junction": "Al₀.₃₁₂₅Ga₀.₆₈₇₅N/In₀.₀₆₂₅Al₀.₄₃₇₅Ga₀.₅N on GaN(10−10)", "substrate": "GaN", "face": "10-10", "method": "VASP. Each layer is strained to the substrate's lattice and relaxed in r²SCAN+rVV10. Its band edges are HSE06's, plus the shift that spin–orbit coupling gives the valence edge in r²SCAN. A superlattice of the two, relaxed in r²SCAN, lines them up. An alloy's conduction edge is the centre of its lowest unfolded valley.", "check_against_measurements": {"summary": "Against ten measured wurtzite junctions, all with GaN or ZnO as one side, changes in the barrier for holes were worse than predicting none. That comes from ScAlN on GaN, which missed a second-hand value (Jin et al., 2020, as quoted by Lonergan et al., 2026) by 0.79 eV. Our DFT code gives the same barrier within 0.01, and the cause is unchecked. Scandium was left out of these rules after that was seen. The other nine missed by 0.07 on average, where their measured barriers average only 0.11 and none is over 0.25, so they miss the bar too. Of four barriers for electrons, two came out at about half the measured value, and one at over twice it. Larger barriers are unchecked, and the gaps weren't scored.", "properties": {"barrier for electrons": {"bar": "missed, with only four measured junctions against the six needed, which were 0.18 eV off on barriers that average 0.33", "least_change_taken_as_resolved": "0.35 eV"}, "barrier for holes": {"bar": "missed, with an error in a change of 0.25 eV, or 0.09 without one junction with scandium, where predicting no change has 0.17 and the bar is half of that", "least_change_taken_as_resolved": "0.35 eV"}}, "failed": {"barrier for holes, counting one junction with scandium, which was then left out of the family": "an error in a change of 0.25 eV, against a bar of 0.09 and 0.17 for predicting no change"}}, "limits": "The atoms are at rest and the interfaces abrupt. Each layer is taken as coherent and uniform, whether or not it could be grown so. This method's gaps are mostly too small, by up to about 0.3 eV in cubic III–V compounds, 0.5 in cubic II–VI ones and 0.9 in ZnO, so it can close a narrow gap that is really open. An alloy's small cell can split its top valence bands without any strain, which lifts its valence edge. The small cell also mixes the valleys, so the conduction edge can lie 0.3 eV above the cell's lowest level, and is then uncertain by about 0.1.", "definition": "A barrier is the step in energy that a carrier meets in passing from the first layer into the second, as the mean of the superlattice's two interfaces. For electrons it is the second layer's conduction edge less the first's, and for holes the first layer's valence edge less the second's.", "barriers_eV": {"HSE06": {"electrons": -0.03, "holes": 0.066}, "HSE06 with spin–orbit coupling": {"electrons": -0.03, "holes": 0.065}}, "alignment_as_calculated": "of type II, with electrons in the second layer and holes in the first, whose edges lie 3.66 eV apart, though its smaller barrier is near enough to zero for the method's error to change the type", "first_layer": {"material": "Al0.3125Ga0.6875N", "cell": "one special quasirandom structure of 32 atoms", "unstrained_a_by_Vegards_law_A": 3.157, "mean_strain_in_plane_percent": 1.04, "strain_along_growth_axis_percent": -0.64, "mean_tensile_stress_in_plane_GPa": 4.1, "mean_bond_lengths_A": {"Al–N": 1.904, "Ga–N": 1.953}, "band_gap_eV": {"HSE06": 3.695, "HSE06 with spin–orbit coupling": 3.695}, "HSE06_valleys_above_conduction_edge_eV": {"Γ": [0.0], "U": [1.8, 1.75, 1.8], "K": [2.44], "M": [2.83, 2.61, 2.84]}, "r2SCAN_splitting_of_top_two_valence_bands_by_strain_and_the_cells_low_symmetry_eV": 0.086, "structure_before_relaxing": {"cell_A": [[10.362, 0.0, 0.0], [0.0, 6.364, 0.0], [0.0, -3.182, 5.434]], "symbols": ["Al", "N", "Ga", "N", "Al", "N", "Ga", "N", "Ga", "N", "Al", "N", "Al", "N", "Ga", "N", "Al", "N", "Ga", "N", "Ga", "N", "Ga", "N", "Ga", "N", "Ga", "N", "Ga", "N", "Ga", "N"], "positions_A": [[1.295, 0.0, 1.811], [3.238, 0.0, 1.811], [3.886, 1.591, 0.906], [0.648, 1.591, 0.906], [1.295, -1.591, 4.529], [3.238, -1.591, 4.529], [3.886, 0.0, 3.623], [0.648, 0.0, 3.623], [1.295, 3.182, 1.811], [3.238, 3.182, 1.811], [3.886, 4.773, 0.906], [0.648, 4.773, 0.906], [1.295, 1.591, 4.529], [3.238, 1.591, 4.529], [3.886, 3.182, 3.623], [0.648, 3.182, 3.623], [6.476, 0.0, 1.811], [8.419, 0.0, 1.811], [9.067, 1.591, 0.906], [5.829, 1.591, 0.906], [6.476, -1.591, 4.529], [8.419, -1.591, 4.529], [9.067, 0.0, 3.623], [5.829, 0.0, 3.623], [6.476, 3.182, 1.811], [8.419, 3.182, 1.811], [9.067, 4.773, 0.906], [5.829, 4.773, 0.906], [6.476, 1.591, 4.529], [8.419, 1.591, 4.529], [9.067, 3.182, 3.623], [5.829, 3.182, 3.623]]}, "structure_after_relaxing": {"cell_A": [[10.362, 0.0, 0.0], [0.0, 6.364, 0.0], [0.0, -3.182, 5.433]], "symbols": ["Al", "N", "Ga", "N", "Al", "N", "Ga", "N", "Ga", "N", "Al", "N", "Al", "N", "Ga", "N", "Al", "N", "Ga", "N", "Ga", "N", "Ga", "N", "Ga", "N", "Ga", "N", "Ga", "N", "Ga", "N"], "positions_A": [[1.3, -0.003, 1.809], [3.203, -0.036, 1.783], [3.875, 1.582, 0.907], [0.686, 1.553, 0.897], [1.288, -1.59, 4.527], [3.187, -1.589, 4.523], [3.864, -0.0, 3.622], [0.709, 0.002, 3.626], [1.303, 3.185, 1.804], [3.266, 3.216, 1.78], [3.87, 4.782, 0.904], [0.681, 4.812, 0.893], [1.299, 1.589, 4.53], [3.208, 1.588, 4.562], [3.865, 3.181, 3.63], [0.697, 3.179, 3.667], [6.457, -0.006, 1.809], [8.367, -0.003, 1.806], [9.075, 1.581, 0.913], [5.842, 1.555, 0.932], [6.475, -1.588, 4.526], [8.436, -1.589, 4.518], [9.088, 0.001, 3.616], [5.833, 0.0, 3.592], [6.462, 3.19, 1.804], [8.431, 3.184, 1.802], [9.077, 4.783, 0.91], [5.784, 4.812, 0.931], [6.465, 1.589, 4.532], [8.426, 1.589, 4.52], [9.089, 3.18, 3.625], [5.821, 3.183, 3.632]]}}, "second_layer": {"material": "In0.0625Al0.4375Ga0.5N", "cell": "one special quasirandom structure of 32 atoms", "unstrained_a_by_Vegards_law_A": 3.169, "mean_strain_in_plane_percent": 0.78, "strain_along_growth_axis_percent": -0.44, "mean_tensile_stress_in_plane_GPa": 2.9, "mean_bond_lengths_A": {"Al–N": 1.906, "Ga–N": 1.956, "In–N": 2.097}, "band_gap_eV": {"HSE06": 3.731, "HSE06 with spin–orbit coupling": 3.73}, "HSE06_valleys_above_conduction_edge_eV": {"Γ": [0.0], "U": [1.78, 1.75, 1.77], "K": [2.32], "M": [2.74, 2.56, 2.71]}, "r2SCAN_splitting_of_top_two_valence_bands_by_strain_and_the_cells_low_symmetry_eV": 0.06, "structure_before_relaxing": {"cell_A": [[10.362, 0.0, 0.0], [0.0, 6.364, 0.0], [0.0, -3.182, 5.463]], "symbols": ["In", "N", "Ga", "N", "Al", "N", "Ga", "N", "Al", "N", "Al", "N", "Al", "N", "Al", "N", "Al", "N", "Ga", "N", "Al", "N", "Ga", "N", "Ga", "N", "Ga", "N", "Ga", "N", "Ga", "N"], "positions_A": [[1.295, 0.0, 1.821], [3.238, 0.0, 1.821], [3.886, 1.591, 0.911], [0.648, 1.591, 0.911], [1.295, -1.591, 4.553], [3.238, -1.591, 4.553], [3.886, 0.0, 3.642], [0.648, 0.0, 3.642], [1.295, 3.182, 1.821], [3.238, 3.182, 1.821], [3.886, 4.773, 0.911], [0.648, 4.773, 0.911], [1.295, 1.591, 4.553], [3.238, 1.591, 4.553], [3.886, 3.182, 3.642], [0.648, 3.182, 3.642], [6.476, 0.0, 1.821], [8.419, 0.0, 1.821], [9.067, 1.591, 0.911], [5.829, 1.591, 0.911], [6.476, -1.591, 4.553], [8.419, -1.591, 4.553], [9.067, 0.0, 3.642], [5.829, 0.0, 3.642], [6.476, 3.182, 1.821], [8.419, 3.182, 1.821], [9.067, 4.773, 0.911], [5.829, 4.773, 0.911], [6.476, 1.591, 4.553], [8.419, 1.591, 4.553], [9.067, 3.182, 3.642], [5.829, 3.182, 3.642]]}, "structure_after_relaxing": {"cell_A": [[10.362, 0.0, 0.0], [0.0, 6.364, 0.0], [0.0, -3.182, 5.464]], "symbols": ["In", "N", "Ga", "N", "Al", "N", "Ga", "N", "Al", "N", "Al", "N", "Al", "N", "Al", "N", "Al", "N", "Ga", "N", "Al", "N", "Ga", "N", "Ga", "N", "Ga", "N", "Ga", "N", "Ga", "N"], "positions_A": [[1.319, 0.004, 1.817], [3.434, -0.032, 1.799], [3.926, 1.61, 0.898], [0.628, 1.721, 0.844], [1.285, -1.578, 4.559], [3.201, -1.618, 4.535], [3.925, -0.004, 3.668], [0.629, 0.002, 3.791], [1.295, 3.185, 1.81], [3.23, 3.217, 1.831], [3.911, 4.756, 0.901], [0.634, 4.648, 0.844], [1.295, 1.58, 4.561], [3.229, 1.619, 4.573], [3.843, 3.185, 3.646], [0.72, 3.183, 3.649], [6.454, -0.009, 1.816], [8.381, -0.005, 1.815], [9.032, 1.602, 0.899], [5.888, 1.565, 0.89], [6.46, -1.603, 4.547], [8.359, -1.608, 4.54], [9.034, -0.007, 3.659], [5.887, -0.036, 3.638], [6.456, 3.186, 1.834], [8.406, 3.183, 1.833], [9.047, 4.759, 0.904], [5.811, 4.793, 0.926], [6.456, 1.605, 4.548], [8.407, 1.604, 4.542], [9.091, 3.186, 3.647], [5.758, 3.219, 3.668]]}}, "superlattice_before_relaxing": {"cell_A": [[10.362, 0.0, 0.0], [0.0, 6.364, 0.0], [0.0, 0.0, 21.796]], "symbols": ["Al", "N", "Ga", "N", "Al", "N", "Ga", "N", "Ga", "N", "Al", "N", "Al", "N", "Ga", "N", "Al", "N", "Ga", "N", "Ga", "N", "Ga", "N", "Ga", "N", "Ga", "N", "Ga", "N", "Ga", "N", "Al", "N", "Ga", "N", "Al", "N", "Ga", "N", "Ga", "N", "Al", "N", "Al", "N", "Ga", "N", "Al", "N", "Ga", "N", "Ga", "N", "Ga", "N", "Ga", "N", "Ga", "N", "Ga", "N", "Ga", "N", "In", "N", "Ga", "N", "Al", "N", "Ga", "N", "Al", "N", "Al", "N", "Al", "N", "Al", "N", "Al", "N", "Ga", "N", "Al", "N", "Ga", "N", "Ga", "N", "Ga", "N", "Ga", "N", "Ga", "N", "In", "N", "Ga", "N", "Al", "N", "Ga", "N", "Al", "N", "Al", "N", "Al", "N", "Al", "N", "Al", "N", "Ga", "N", "Al", "N", "Ga", "N", "Ga", "N", "Ga", "N", "Ga", "N", "Ga", "N"], "positions_A": [[1.3, 6.361, 1.809], [3.203, 6.328, 1.783], [3.875, 1.582, 0.907], [0.686, 1.553, 0.897], [1.288, 4.774, 4.527], [3.187, 4.775, 4.523], [3.864, 6.364, 3.622], [0.709, 0.002, 3.626], [1.303, 3.185, 1.804], [3.266, 3.216, 1.78], [3.87, 4.782, 0.904], [0.681, 4.812, 0.893], [1.299, 1.589, 4.53], [3.208, 1.588, 4.562], [3.865, 3.181, 3.63], [0.697, 3.179, 3.667], [6.457, 6.358, 1.809], [8.367, 6.361, 1.806], [9.075, 1.581, 0.913], [5.842, 1.555, 0.932], [6.475, 4.776, 4.526], [8.436, 4.775, 4.518], [9.088, 0.001, 3.616], [5.833, 0.0, 3.592], [6.462, 3.19, 1.804], [8.431, 3.184, 1.802], [9.077, 4.783, 0.91], [5.784, 4.812, 0.931], [6.465, 1.589, 4.532], [8.426, 1.589, 4.52], [9.089, 3.18, 3.625], [5.821, 3.183, 3.632], [1.3, 3.179, 7.243], [3.203, 3.146, 7.217], [3.875, 4.764, 6.34], [0.686, 4.735, 6.33], [1.288, 1.592, 9.96], [3.187, 1.593, 9.956], [3.864, 3.182, 9.055], [0.709, 3.184, 9.059], [1.303, 0.003, 7.238], [3.266, 0.034, 7.213], [3.87, 1.6, 6.338], [0.681, 1.63, 6.327], [1.299, 4.771, 9.963], [3.208, 4.77, 9.995], [3.865, 6.363, 9.064], [0.697, 6.361, 9.101], [6.457, 3.176, 7.242], [8.367, 3.179, 7.24], [9.075, 4.763, 6.346], [5.842, 4.737, 6.366], [6.475, 1.594, 9.959], [8.436, 1.593, 9.951], [9.088, 3.183, 9.049], [5.833, 3.182, 9.025], [6.462, 0.008, 7.237], [8.431, 0.002, 7.235], [9.077, 1.601, 6.343], [5.784, 1.63, 6.365], [6.465, 4.771, 9.965], [8.426, 4.771, 9.953], [9.089, 6.362, 9.059], [5.821, 0.001, 9.065], [1.319, 0.004, 12.684], [3.434, 6.332, 12.665], [3.926, 1.61, 11.765], [0.628, 1.721, 11.711], [1.285, 4.786, 15.426], [3.201, 4.746, 15.402], [3.925, 6.36, 14.535], [0.629, 0.002, 14.658], [1.295, 3.185, 12.676], [3.23, 3.217, 12.697], [3.911, 4.756, 11.768], [0.634, 4.648, 11.711], [1.295, 1.58, 15.428], [3.229, 1.619, 15.44], [3.843, 3.185, 14.513], [0.72, 3.183, 14.516], [6.454, 6.355, 12.683], [8.381, 6.359, 12.681], [9.032, 1.602, 11.766], [5.888, 1.565, 11.757], [6.46, 4.761, 15.413], [8.359, 4.756, 15.406], [9.034, 6.357, 14.526], [5.887, 6.328, 14.505], [6.456, 3.186, 12.701], [8.406, 3.183, 12.7], [9.047, 4.759, 11.771], [5.811, 4.793, 11.793], [6.456, 1.605, 15.415], [8.407, 1.604, 15.408], [9.091, 3.186, 14.513], [5.758, 3.219, 14.535], [1.319, 3.186, 18.148], [3.434, 3.15, 18.13], [3.926, 4.792, 17.23], [0.628, 4.903, 17.175], [1.285, 1.604, 20.89], [3.201, 1.564, 20.866], [3.925, 3.178, 20.0], [0.629, 3.184, 20.122], [1.295, 0.003, 18.141], [3.23, 0.035, 18.162], [3.911, 1.574, 17.232], [0.634, 1.466, 17.175], [1.295, 4.762, 20.892], [3.229, 4.801, 20.904], [3.843, 0.003, 19.977], [0.72, 0.001, 19.98], [6.454, 3.173, 18.148], [8.381, 3.177, 18.146], [9.032, 4.784, 17.231], [5.888, 4.747, 17.221], [6.46, 1.579, 20.878], [8.359, 1.574, 20.871], [9.034, 3.175, 19.99], [5.887, 3.146, 19.969], [6.456, 0.004, 18.165], [8.406, 0.001, 18.164], [9.047, 1.577, 17.236], [5.811, 1.611, 17.257], [6.456, 4.787, 20.88], [8.407, 4.786, 20.873], [9.091, 0.004, 19.978], [5.758, 0.037, 20.0]]}, "superlattice_after_relaxing": {"cell_A": [[10.362, 0.0, 0.0], [0.0, 6.364, 0.0], [0.0, 0.0, 21.796]], "symbols": ["Al", "N", "Ga", "N", "Al", "N", "Ga", "N", "Ga", "N", "Al", "N", "Al", "N", "Ga", "N", "Al", "N", "Ga", "N", "Ga", "N", "Ga", "N", "Ga", "N", "Ga", "N", "Ga", "N", "Ga", "N", "Al", "N", "Ga", "N", "Al", "N", "Ga", "N", "Ga", "N", "Al", "N", "Al", "N", "Ga", "N", "Al", "N", "Ga", "N", "Ga", "N", "Ga", "N", "Ga", "N", "Ga", "N", "Ga", "N", "Ga", "N", "In", "N", "Ga", "N", "Al", "N", "Ga", "N", "Al", "N", "Al", "N", "Al", "N", "Al", "N", "Al", "N", "Ga", "N", "Al", "N", "Ga", "N", "Ga", "N", "Ga", "N", "Ga", "N", "Ga", "N", "In", "N", "Ga", "N", "Al", "N", "Ga", "N", "Al", "N", "Al", "N", "Al", "N", "Al", "N", "Al", "N", "Ga", "N", "Al", "N", "Ga", "N", "Ga", "N", "Ga", "N", "Ga", "N", "Ga", "N"], "positions_A": [[1.3, 6.363, 1.834], [3.203, 6.33, 1.776], [3.88, 1.574, 0.882], [0.676, 1.531, 0.918], [1.286, 4.775, 4.52], [3.186, 4.774, 4.514], [3.864, 6.364, 3.615], [0.705, 0.003, 3.636], [1.295, 3.181, 1.796], [3.263, 3.212, 1.754], [3.864, 4.788, 0.885], [0.679, 4.831, 0.919], [1.297, 1.588, 4.524], [3.207, 1.589, 4.555], [3.86, 3.18, 3.614], [0.696, 3.179, 3.662], [6.448, 6.362, 1.791], [8.357, 6.361, 1.806], [9.06, 1.573, 0.899], [5.853, 1.55, 0.87], [6.47, 4.775, 4.511], [8.431, 4.774, 4.51], [9.082, 0.002, 3.612], [5.83, 0.003, 3.577], [6.458, 3.182, 1.778], [8.43, 3.182, 1.789], [9.072, 4.789, 0.907], [5.775, 4.813, 0.92], [6.461, 1.59, 4.522], [8.423, 1.589, 4.514], [9.085, 3.179, 3.617], [5.818, 3.18, 3.611], [1.302, 3.179, 7.208], [3.205, 3.146, 7.21], [3.875, 4.767, 6.335], [0.684, 4.739, 6.317], [1.284, 1.626, 9.929], [3.19, 1.599, 9.978], [3.864, 3.181, 9.052], [0.708, 3.185, 8.997], [1.301, 0.003, 7.234], [3.266, 0.035, 7.22], [3.87, 1.598, 6.333], [0.679, 1.625, 6.314], [1.295, 4.739, 9.931], [3.21, 4.764, 10.016], [3.86, 6.363, 9.08], [0.704, 6.362, 9.108], [6.453, 3.175, 7.235], [8.361, 3.179, 7.229], [9.071, 4.764, 6.339], [5.842, 4.738, 6.356], [6.477, 1.598, 9.965], [8.432, 1.597, 9.945], [9.089, 3.183, 9.034], [5.83, 3.18, 9.02], [6.46, 0.007, 7.239], [8.432, 0.002, 7.235], [9.074, 1.599, 6.337], [5.783, 1.628, 6.358], [6.467, 4.766, 9.964], [8.423, 4.767, 9.944], [9.09, 6.363, 9.062], [5.818, 0.001, 9.073], [1.312, -0.001, 12.655], [3.428, 6.33, 12.673], [3.919, 1.618, 11.791], [0.64, 1.74, 11.69], [1.291, 4.783, 15.431], [3.204, 4.747, 15.409], [3.923, 6.36, 14.54], [0.641, 0.001, 14.65], [1.304, 3.187, 12.679], [3.233, 3.222, 12.721], [3.914, 4.751, 11.787], [0.635, 4.626, 11.684], [1.3, 1.583, 15.432], [3.233, 1.62, 15.445], [3.846, 3.187, 14.528], [0.725, 3.183, 14.517], [6.463, 6.351, 12.7], [8.394, 6.361, 12.682], [9.05, 1.611, 11.778], [5.877, 1.568, 11.819], [6.465, 4.761, 15.426], [8.365, 4.757, 15.413], [9.043, 6.358, 14.531], [5.891, 6.324, 14.517], [6.46, 3.192, 12.727], [8.41, 3.185, 12.711], [9.052, 4.753, 11.773], [5.818, 4.793, 11.805], [6.459, 1.604, 15.424], [8.412, 1.604, 15.414], [9.098, 3.187, 14.522], [5.762, 3.222, 14.555], [1.307, 3.185, 18.204], [3.424, 3.149, 18.135], [3.924, 4.788, 17.234], [0.636, 4.894, 17.186], [1.29, 1.568, 20.925], [3.197, 1.558, 20.844], [3.924, 3.18, 20.002], [0.629, 3.183, 20.208], [1.298, 0.003, 18.142], [3.231, 0.034, 18.154], [3.908, 1.576, 17.236], [0.641, 1.474, 17.186], [1.298, 4.797, 20.928], [3.225, 4.809, 20.884], [3.843, 0.004, 19.96], [0.715, -0.0, 19.974], [6.46, 3.174, 18.154], [8.392, 3.178, 18.159], [9.04, 4.783, 17.237], [5.889, 4.743, 17.229], [6.455, 1.573, 20.871], [8.359, 1.568, 20.877], [9.031, 3.177, 20.013], [5.89, 3.147, 19.973], [6.457, 0.004, 18.162], [8.408, 0.002, 18.161], [9.053, 1.579, 17.24], [5.811, 1.615, 17.264], [6.449, 4.793, 20.88], [8.407, 4.793, 20.881], [9.089, 0.004, 19.973], [5.758, 0.037, 19.991]]}, "run_times": ["r²SCAN+rVV10 relaxation of a strained layer in VASP, 2 runs (32 atoms): 1,010 to 1,293 s each on 16 vCPUs (AMD EPYC, Intel Xeon).", "r²SCAN and HSE06 levels of a strained layer in VASP, 2 runs (32 atoms): 1,724 to 1,792 s each on 16 vCPUs (Intel Xeon).", "r²SCAN levels of a strained layer, without and with spin–orbit coupling, in VASP, 2 runs (32 atoms): 937 to 1,080 s each on 16 vCPUs (AMD EPYC).", "r²SCAN relaxation of the superlattice in VASP (128 atoms): 3,115 s on 60 vCPUs (AMD EPYC)."]}